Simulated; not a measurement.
{"series": "recombinative desorption, as the cover of the other sites changes (reaction: CH₃* + H* → CH₄(g); crystal: Si; face: (001)-2×1; at the two atoms of one dimer (Si–CH₃ and Si–H))", "what_changes": "the cover of the other sites", "about": "These values are gathered from the members' own records, and the series may have further members that aren't given here. A pair of members is compared in the methods that have both. The methods disagree on it if two put it in opposite orders, each by more than any stated margin, and it's otherwise too close to tell if one is within that margin. Signs are counted likewise. A percentage is null where the mean size is within the margin. Agreement between methods doesn't show that they're right.", "quantities": [{"quantity": "the reaction energy, in eV", "methods_and_checks": [{"for": ["H"], "about": "Plane-wave PAW DFT on slabs in the DFT code, with no zero-point terms. A learned potential proposed the structures, r²SCAN+rVV10 converged them, and any other method is a single point on those. This sort of step missed our check against measurements. Against 6 measured barriers to the desorption of H₂ from Si, Ge and diamond, and of HCl and HBr from Ge, with zero-point terms added and the lowest of our mechanisms for each, r²SCAN+rVV10 was off by 0.33 eV on average (15% of their mean size), and too high in 4. On the same structures the error was 0.34 eV (15%) in HSE06-D3(BJ), 0.43 eV (19%) in rev-vdW-DF2, 0.49 eV (21%) in RPBE. Of 8 differences over 0.3 eV between those cases, r²SCAN+rVV10 had the right sign in 8, and was off by 0.63 eV (39%) on average. Most of the references rest on desorption peaks with an assumed prefactor, and are uncertain by about 15%. The largest misses, on diamond, are each for one mechanism. RPBE has no dispersion term, so can put a state that dispersion binds, as it does a large adsorbed molecule, far too high. The methods' agreement is therefore also counted without it. A value “on a cluster” is a hybrid's on the slab, corrected to the named method on a cluster that is cut from it, and so isn't independent of that hybrid's."}, {"for": ["none"], "about": "Plane-wave PAW DFT on slabs in the DFT code, with no zero-point terms. A learned potential proposed the structures, r²SCAN+rVV10 converged them, and any other method is a single point on those. This sort of step missed our check against measurements. Against 6 measured barriers to the desorption of H₂ from Si, Ge and diamond, and of HCl and HBr from Ge, with zero-point terms added and the lowest of our mechanisms for each, r²SCAN+rVV10 was off by 0.33 eV on average (15% of their mean size), and too high in 4. On the same structures the error was 0.34 eV (15%) in HSE06-D3(BJ), 0.43 eV (19%) in rev-vdW-DF2, 0.49 eV (21%) in RPBE. Of 8 differences over 0.3 eV between those cases, r²SCAN+rVV10 had the right sign in 8, and was off by 0.63 eV (39%) on average. Most of the references rest on desorption peaks with an assumed prefactor, and are uncertain by about 15%. The largest misses, on diamond, are each for one mechanism. RPBE has no dispersion term, so can put a state that dispersion binds, as it does a large adsorbed molecule, far too high. The methods' agreement is therefore also counted without it."}], "members": [{"member": "H", "r²SCAN+rVV10": 2.0, "CCSD(T) on a cluster": 1.96, "HSE06-D3(BJ)": 1.98, "rev-vdW-DF2": 1.78, "RPBE": 1.46, "ωB97M-V on a cluster": 2.08}, {"member": "none", "r²SCAN+rVV10": 1.89, "HSE06-D3(BJ)": 1.84, "rev-vdW-DF2": 1.65, "RPBE": 1.29}], "agreement": {"margin": 0.03, "all methods but CCSD(T) on a cluster and RPBE and ωB97M-V on a cluster": {"on_each_member's_sign": {"agree": 2, "disagree": 0}, "on_each_pair's_order": {"agree": 1, "disagree": 0}}, "all methods": {"on_each_member's_sign": {"agree": 2, "disagree": 0}, "on_each_pair's_order": {"agree": 1, "disagree": 0}}, "HSE06-D3(BJ) against r²SCAN+rVV10": {"on_each_member's_sign": {"agree": 2, "disagree": 0}, "on_each_pair's_order": {"agree": 1, "disagree": 0}, "mean_difference": -0.035, "mean_absolute_difference_as_percent_of_the_mean_size": 1.8, "mean_absolute_difference_in_changes_between_members_as_percent_of_their_mean_size": 27.3}, "rev-vdW-DF2 against r²SCAN+rVV10": {"on_each_member's_sign": {"agree": 2, "disagree": 0}, "on_each_pair's_order": {"agree": 1, "disagree": 0}, "mean_difference": -0.23, "mean_absolute_difference_as_percent_of_the_mean_size": 11.8, "mean_absolute_difference_in_changes_between_members_as_percent_of_their_mean_size": 18.2}, "RPBE against r²SCAN+rVV10": {"on_each_member's_sign": {"agree": 2, "disagree": 0}, "on_each_pair's_order": {"agree": 1, "disagree": 0}, "mean_difference": -0.57, "mean_absolute_difference_as_percent_of_the_mean_size": 29.3, "mean_absolute_difference_in_changes_between_members_as_percent_of_their_mean_size": 54.5}}}]}